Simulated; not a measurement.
{"formula": "Mg2Ti2Ir3", "space_group": "R-3m", "property": "Bader charges", "method": {"name": "r²SCAN, with Bader's analysis of the density", "program": "our DFT code", "known_error": "In our tests on over 100 crystals, our DFT code's and VASP's mean charges of an element differed by 0.01 e in the median, and by about 0.3 e at most, in perchlorates, where our DFT code's match a calculation with all the electrons."}, "notes": ["Sites are numbered by element in the order of the structure's list, and are given only where an element's atoms differ by 0.05 e or more.", "A Bader charge is not an oxidation state: in a salt it's usually smaller, and in an alloy it also counts how the atoms share the space.", "Our own script averages the atoms' charges, and gives any maximum of the density on a bond between two like atoms of a non-metal or metalloid to those atoms.", "Electrons between the atoms, as in an electride, count as an atom's unless the density has a maximum there.", "The values leave out spin–orbit coupling."], "values": {"mean_charges_e": {"Mg": 1.54, "Ti": 1.52, "Ir": -2.04}, "charges_of_unlike_sites_e": {"Ir1": -1.31, "Ir2": -2.41}, "mean_basin_volumes_Å3": {"Mg": 6.4, "Ti": 9.7, "Ir": 28.3}}, "structure": {"cell": {"a": 4.37, "c": 21.213}, "sites": [["Mg", "6c", 0, 0, 0.1308], ["Ti", "6c", 0, 0, 0.3811], ["Ir", "3a", 0, 0, 0], ["Ir", "6c", 0, 0, 0.2608]], "relaxed_in": "r²SCAN", "starting_structure": "a calculated one from the Alexandria database"}, "ground_state": {"method": "r²SCAN", "program": "our DFT code", "energy_above_hull_meV_per_atom": 78, "magnetic_order": "none"}, "run_times": {"this_property": ["Our DFT code, r²SCAN single point with Bader charges (7 atoms, 864 k-points): 35 s on 4 vCPUs (Intel Xeon)."]}}